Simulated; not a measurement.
{"series": "W on Zn's site in different crystals", "what_changes": "the host, in order of its band gap", "about": "These values are gathered from the members' own records, and the series may have further members that aren't given here. A pair of members is compared in the methods that have both. The methods disagree on it if two put it in opposite orders, each by more than any stated margin, and it's otherwise too close to tell if one is within that margin. Signs are counted likewise. A percentage is null where the mean size is within the margin. Agreement between methods doesn't show that they're right.", "quantities": [{"quantity": "the donor level, at which it stops being positive, in eV below the conduction-band bottom", "methods_and_checks": ["Each member is one guest atom in a supercell at one k-point, corrected for the cell's size, and usually by a larger cell in r²SCAN, which in narrow gaps has four. With VASP its structures were searched for in PBEsol and relaxed in r²SCAN, with rVV10 where that is named. The hybrids HSE06 and DD-RSH-CAM, in our DFT code, start mainly from those and from each other's, and r²SCAN's levels are set against HSE06's band edges, so the three aren't independent. Spin–orbit coupling is left out. Where an element has several sites, members may be on different ones. A value that isn't settled is left out, and the members' own records have further doubts. On 104 measured levels r²SCAN was 14% of the gap off on average, which passed our mark. It missed on 3d metals on a site and in Ge. On 105 measured levels HSE06 was 13% of the gap off on average, which passed our mark. It missed on 3d metals on a site, on interstitials and in Ge. On 98 measured levels DD-RSH-CAM was 16% of the gap off on average, which passed our mark. It missed on 3d metals on a site, on interstitials, in Ge, on single acceptors, on interstitial hydrogen and on 3d metals. The tests of the method as it's run here weren't blind: the calculation, and our rules for which values count, were refined after results on those cases had been seen, though nothing was fitted to them. In earlier blind tests against measurement, all three passed our mark on hydrogen and missed it on single donors, and r²SCAN passed it on 3d metals and missed it on single acceptors. A level in the gap is never negative, so the tally of signs says nothing here."], "members": [{"member": "ZnInGaO4 (R3m)", "note": "None is counted, though there may be one, in r²SCAN. It isn't settled in HSE06 and DD-RSH-CAM."}, {"member": "ZnTe (F-43m)", "r²SCAN+rVV10": 1.09, "HSE06": 1.17, "DD-RSH-CAM": 1.5}, {"member": "ZnSe (F-43m)", "r²SCAN": 0.46, "HSE06": 0.52, "DD-RSH-CAM": 0.9}, {"member": "MgZn7Se8 (F-43m)", "r²SCAN": 0.51, "HSE06": 0.59, "DD-RSH-CAM": 1.0}, {"member": "Zn2SnO4 (P4_122)", "note": "None is counted, though there may be one, in r²SCAN. It isn't settled in HSE06 and DD-RSH-CAM."}, {"member": "MgZn3Se4 (P-43m)", "r²SCAN": 0.59, "HSE06": 0.66, "DD-RSH-CAM": 1.09}, {"member": "Zn4SeS3 (P-43m)", "r²SCAN": 0.82, "HSE06": 0.97, "DD-RSH-CAM": 1.29}, {"member": "MgZnSe2 (P-4m2)", "r²SCAN+rVV10": 0.81, "HSE06": 0.87, "DD-RSH-CAM": 1.32}, {"member": "MgZnO2 (Pmc2_1)", "note": "It isn't settled in HSE06.", "r²SCAN": 0.12, "DD-RSH-CAM": 0.19}, {"member": "ZnS (F-43m)", "r²SCAN": 1.03, "HSE06": 0.97, "DD-RSH-CAM": 1.29}], "agreement": {"margin": 0.05, "all methods": {"on_each_member's_sign": {"agree": 8, "disagree": 0}, "on_each_pair's_order": {"agree": 22, "disagree": 0, "too_close_to_tell": 4}}, "HSE06 against DD-RSH-CAM": {"on_each_member's_sign": {"agree": 7, "disagree": 0}, "on_each_pair's_order": {"agree": 18, "disagree": 0, "too_close_to_tell": 3}, "mean_difference": -0.377, "mean_absolute_difference_as_percent_of_the_mean_size": 31.5, "mean_absolute_difference_in_changes_between_members_as_percent_of_their_mean_size": 26.1}, "r²SCAN against DD-RSH-CAM": {"on_each_member's_sign": {"agree": 6, "disagree": 0}, "on_each_pair's_order": {"agree": 13, "disagree": 0, "too_close_to_tell": 2}, "mean_difference": -0.372, "mean_absolute_difference_as_percent_of_the_mean_size": 38.7, "mean_absolute_difference_in_changes_between_members_as_percent_of_their_mean_size": 42.5}, "r²SCAN+rVV10 against DD-RSH-CAM": {"on_each_member's_sign": {"agree": 2, "disagree": 0}, "on_each_pair's_order": {"agree": 1, "disagree": 0}, "mean_difference": -0.46, "mean_absolute_difference_as_percent_of_the_mean_size": 32.6, "mean_absolute_difference_in_changes_between_members_as_percent_of_their_mean_size": 55.6}}}, {"quantity": "the acceptor level, at which it turns negative, in eV above the valence-band top", "methods_and_checks": ["Each member is one guest atom in a supercell at one k-point, corrected for the cell's size, and usually by a larger cell in r²SCAN, which in narrow gaps has four. With VASP its structures were searched for in PBEsol and relaxed in r²SCAN, with rVV10 where that is named. The hybrids HSE06 and DD-RSH-CAM, in our DFT code, start mainly from those and from each other's, and r²SCAN's levels are set against HSE06's band edges, so the three aren't independent. Spin–orbit coupling is left out. Where an element has several sites, members may be on different ones. A value that isn't settled is left out, and the members' own records have further doubts. On 104 measured levels r²SCAN was 14% of the gap off on average, which passed our mark. It missed on 3d metals on a site and in Ge. On 105 measured levels HSE06 was 13% of the gap off on average, which passed our mark. It missed on 3d metals on a site, on interstitials and in Ge. On 98 measured levels DD-RSH-CAM was 16% of the gap off on average, which passed our mark. It missed on 3d metals on a site, on interstitials, in Ge, on single acceptors, on interstitial hydrogen and on 3d metals. The tests of the method as it's run here weren't blind: the calculation, and our rules for which values count, were refined after results on those cases had been seen, though nothing was fitted to them. In earlier blind tests against measurement, all three passed our mark on hydrogen and missed it on single donors, and r²SCAN passed it on 3d metals and missed it on single acceptors. A level in the gap is never negative, so the tally of signs says nothing here."], "members": [{"member": "ZnInGaO4 (R3m)", "note": "None is counted, though there may be one, in r²SCAN. It isn't settled in HSE06 and DD-RSH-CAM."}, {"member": "ZnTe (F-43m)", "r²SCAN+rVV10": 1.83, "HSE06": 1.83, "DD-RSH-CAM": 2.01}, {"member": "ZnSe (F-43m)", "note": "None was found in r²SCAN and HSE06.", "DD-RSH-CAM": 2.95}, {"member": "MgZn7Se8 (F-43m)", "note": "None was found in r²SCAN and HSE06.", "DD-RSH-CAM": 3.07}, {"member": "Zn2SnO4 (P4_122)", "note": "None is counted, though there may be one, in r²SCAN. It isn't settled in HSE06 and DD-RSH-CAM."}, {"member": "MgZn3Se4 (P-43m)", "note": "None was found in HSE06. None is counted, though there may be one, in r²SCAN.", "DD-RSH-CAM": 3.11}, {"member": "Zn4SeS3 (P-43m)", "r²SCAN": 2.71, "HSE06": 2.96, "DD-RSH-CAM": 3.38}, {"member": "MgZnSe2 (P-4m2)", "r²SCAN+rVV10": 2.7, "HSE06": 2.79, "DD-RSH-CAM": 3.25}, {"member": "MgZnO2 (Pmc2_1)", "note": "None is counted, though there may be one, in each method."}, {"member": "ZnS (F-43m)", "r²SCAN": 3.29, "HSE06": 3.14, "DD-RSH-CAM": 3.57}], "agreement": {"margin": 0.05, "all methods": {"on_each_member's_sign": {"agree": 4, "disagree": 0}, "on_each_pair's_order": {"agree": 6, "disagree": 0}}, "HSE06 against DD-RSH-CAM": {"on_each_member's_sign": {"agree": 4, "disagree": 0}, "on_each_pair's_order": {"agree": 6, "disagree": 0}, "mean_difference": -0.372, "mean_absolute_difference_as_percent_of_the_mean_size": 12.2, "mean_absolute_difference_in_changes_between_members_as_percent_of_their_mean_size": 17.7}, "r²SCAN+rVV10 against DD-RSH-CAM": {"on_each_member's_sign": {"agree": 2, "disagree": 0}, "on_each_pair's_order": {"agree": 1, "disagree": 0}, "mean_difference": -0.365, "mean_absolute_difference_as_percent_of_the_mean_size": 13.9, "mean_absolute_difference_in_changes_between_members_as_percent_of_their_mean_size": 29.8}, "r²SCAN against DD-RSH-CAM": {"on_each_member's_sign": {"agree": 2, "disagree": 0}, "on_each_pair's_order": {"agree": 1, "disagree": 0}, "mean_difference": -0.475, "mean_absolute_difference_as_percent_of_the_mean_size": 13.7, "mean_absolute_difference_in_changes_between_members_as_percent_of_their_mean_size": 205.3}}}, {"quantity": "formation energy from the elements at 0 K, with the Fermi level in mid-gap, in eV", "methods_and_checks": ["The guest comes from its element at 0 K, and any atom that it replaces returns to its own, so no compound limits their chemical potentials. The Fermi level is in the middle of HSE06's gap, and each method has its own lowest charge there. The elements have r²SCAN's structures and magnetic orders in each method, but for weak moments and moves worth under 0.05 eV, and any change that r²SCAN found in a larger supercell is added in each. Unless it's noted otherwise, the r²SCAN and rev-vdW-DF2 values are VASP's, shifted by our DFT code's difference from it on single points in r²SCAN. The HSE06 value comes from the same code and supercells as its levels, with no dispersion forces. The rev-vdW-DF2 value comes from single points in VASP on r²SCAN's structures and spins, at each charge within 0.5 eV of the lowest in r²SCAN. HSE06's and rev-vdW-DF2's formation energies haven't been checked against measurements."], "members": [{"member": "ZnInGaO4 (R3m)", "note": "The shift of VASP's values is 0.60 eV downwards.", "r²SCAN": -2.95, "rev-vdW-DF2": -2.96}, {"member": "ZnTe (F-43m)", "note": "The charge in mid-gap is +1 in r²SCAN+rVV10, 0 in HSE06, +1 in rev-vdW-DF2. HSE06's value rests on elemental W, and a hybrid is poorly suited to a metal with partly filled d bands.", "r²SCAN+rVV10": 4.69, "HSE06": 4.75, "rev-vdW-DF2": 4.87}, {"member": "ZnSe (F-43m)", "note": "The charge in mid-gap is +2 in r²SCAN, +1 in HSE06, +2 in rev-vdW-DF2. HSE06's value rests on elemental W, and a hybrid is poorly suited to a metal with partly filled d bands.", "r²SCAN": 4.13, "HSE06": 4.25, "rev-vdW-DF2": 4.24}, {"member": "MgZn7Se8 (F-43m)", "note": "HSE06's value rests on elemental W, and a hybrid is poorly suited to a metal with partly filled d bands.", "r²SCAN": 4.03, "HSE06": 4.23, "rev-vdW-DF2": 4.18}, {"member": "Zn2SnO4 (P4_122)", "note": "The shift of VASP's values is 0.39 eV downwards.", "r²SCAN": -1.52, "rev-vdW-DF2": -1.54}, {"member": "MgZn3Se4 (P-43m)", "note": "The charge in mid-gap is +2 in r²SCAN, +1 in HSE06, +2 in rev-vdW-DF2. HSE06's value rests on elemental W, and a hybrid is poorly suited to a metal with partly filled d bands.", "r²SCAN": 4.06, "HSE06": 4.16, "rev-vdW-DF2": 4.2}, {"member": "Zn4SeS3 (P-43m)", "note": "The charge in mid-gap is +2 in r²SCAN, +1 in HSE06, +2 in rev-vdW-DF2. HSE06's value rests on elemental W, and a hybrid is poorly suited to a metal with partly filled d bands.", "r²SCAN": 4.06, "HSE06": 4.15, "rev-vdW-DF2": 4.2}, {"member": "MgZnSe2 (P-4m2)", "note": "The charge in mid-gap is +1 in r²SCAN+rVV10, +1 in HSE06, +2 in rev-vdW-DF2. HSE06's value rests on elemental W, and a hybrid is poorly suited to a metal with partly filled d bands.", "r²SCAN+rVV10": 4.22, "HSE06": 4.19, "rev-vdW-DF2": 4.33}, {"member": "MgZnO2 (Pmc2_1)", "note": "HSE06's value rests on elemental W, and a hybrid is poorly suited to a metal with partly filled d bands. The shift of VASP's values is 0.41 eV downwards.", "r²SCAN": 0.58, "HSE06": 0.67, "rev-vdW-DF2": 0.63}, {"member": "ZnS (F-43m)", "note": "HSE06's value rests on elemental W, and a hybrid is poorly suited to a metal with partly filled d bands.", "r²SCAN": 4.04, "HSE06": 4.13, "rev-vdW-DF2": 4.09}], "agreement": {"margin": 0.1, "all methods": {"on_each_member's_sign": {"agree": 10, "disagree": 0}, "on_each_pair's_order": {"agree": 26, "disagree": 0, "too_close_to_tell": 15}}, "r²SCAN against rev-vdW-DF2": {"on_each_member's_sign": {"agree": 8, "disagree": 0}, "on_each_pair's_order": {"agree": 18, "disagree": 0, "too_close_to_tell": 10}, "mean_difference": -0.0763, "mean_absolute_difference_as_percent_of_the_mean_size": 2.6, "mean_absolute_difference_in_changes_between_members_as_percent_of_their_mean_size": 2.5}, "HSE06 against rev-vdW-DF2": {"on_each_member's_sign": {"agree": 8, "disagree": 0}, "on_each_pair's_order": {"agree": 14, "disagree": 0, "too_close_to_tell": 14}, "mean_difference": -0.0262, "mean_absolute_difference_as_percent_of_the_mean_size": 1.6, "mean_absolute_difference_in_changes_between_members_as_percent_of_their_mean_size": 7.9}, "r²SCAN+rVV10 against rev-vdW-DF2": {"on_each_member's_sign": {"agree": 2, "disagree": 0}, "on_each_pair's_order": {"agree": 1, "disagree": 0}, "mean_difference": -0.145, "mean_absolute_difference_as_percent_of_the_mean_size": 3.2, "mean_absolute_difference_in_changes_between_members_as_percent_of_their_mean_size": 13.0}}}]}